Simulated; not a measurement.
{"formula": "Ca2AlTaO6", "space_group": "P4mm", "property": "effective masses", "method": {"name": "r²SCAN without spin–orbit coupling or phonons, as the bare bands' conductivity masses, averaged over each edge's carriers at 300 K", "program": "The DFT code and BoltzTraP2 26.3.1", "known_error": "In our tests against HSE06 with spin–orbit coupling, r²SCAN's mean masses were 8% off for the electrons of 12 semiconductors and 13% off for the holes of nine, which were mostly too light."}, "notes": ["A carrier's mass is the harmonic mean over directions.", "The distance to the next band is the least at one k-point, among the states within 0.1 eV of the edge.", "Spin–orbit coupling on its heavy atoms can change the masses markedly.", "The remaining notes are on the crystal's structure and ground state.", "In a wide-gap oxide of Ti, V, Nb, Ta, Mo or W, the gap in r²SCAN is typically 0 to 15% below the measured edge of absorption, by our tests.", "With spin–orbit coupling a gap in r²SCAN is usually too narrow, so it needn't be nearer the real one than the gap without."], "structure": {"cell": {"a": 5.396, "c": 3.918}, "sites": [["Ca", "2c", 0.5, 0, 0], ["Al", "1a", 0, 0, 0.4856], ["Ta", "1b", 0.5, 0.5, 0.4885], ["O", "1a", 0, 0, 0.9813], ["O", "1b", 0.5, 0.5, 0.9846], ["O", "4d", 0.2459, 0.2459, 0.4791]], "relaxed_in": "r²SCAN", "starting_structure": "a calculated one from the Alexandria database"}, "values": {"electron_mass_mₑ": 0.93, "electron_masses_by_direction_mₑ": {"in the ab plane": 1.7, "along c": 0.49}, "electron_density_of_states_mass_mₑ": 1.9, "effective_density_of_conduction_states_at_300_K_per_cm3": 6.4e+19, "conduction_bottom_at": "Γ", "distance_to_the_next_conduction_band_eV": 0.0, "hole_mass_mₑ": 2.8, "hole_masses_by_direction_mₑ": {"in the ab plane": 4.2, "along c": 1.7}, "hole_density_of_states_mass_mₑ": 7.3, "effective_density_of_valence_states_at_300_K_per_cm3": 4.9e+20, "valence_top_at": "R", "distance_to_the_next_valence_band_eV": 0.0}, "ground_state": {"method": "r²SCAN", "program": "dft", "energy_above_hull_meV_per_atom": 105, "magnetic_order": "none"}, "notes_on_the_results": {"notes": ["Two bands meet at the conduction bottom, to within 5 meV.", "The remaining notes are on the crystal's structure and ground state.", "The crystal lies 105 meV per atom above another structure of this formula, one from OQMD in space group P2_1/c."]}, "run_times": {"this_property": ["r²SCAN single point with band energies, 2 runs (10 atoms, 72 k-points): 20 s (bands at 52 k-points) and 21 s (bands at 58 k-points) on 4 vCPUs (Intel Xeon).", "r²SCAN single point with band energies, 4 runs (10 atoms, 72 k-points): from 11 s (bands at 253 k-points) to 20 s (bands at 320 k-points) on 16 vCPUs (Intel Xeon), summing to 60 s.", "BoltzTraP2, band interpolation and Boltzmann transport (10 atoms, 6 bands, 569 irreducible k-points): 33 s on 4 vCPUs (AMD EPYC).", "Together these used 21 vCPU-minutes."]}}